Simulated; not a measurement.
{"step": "SiH2I2* → SiH2I* + I*", "covered_by": "CH2CHCH2*, 2 in the cell, or 1.7 a nm²", "face": "NiSi(111)", "about": "Part of a network of reactions for the thermal atomic layer deposition of NiSi on itself. The slab was cut from the crystal at rev-vdW-DF2's lattice (a = 5.156, b = 3.364, c = 5.600 Å), and is 8.2 Å thick, with its lowest 57% of atoms held and Ni and Si outermost. In rev-vdW-DF2 it had the lowest surface energy, by only 1 to 3%, of 39 endings of 9 low-index faces that aren't polar, each in its smallest cell, at chemical potentials midway between those of the film's equilibria with its two neighbouring solids. In rev-vdW-DF2's tests of this slab with Cl, CO and an adatom, a finer k-mesh than the energies' moved an energy of adsorption by up to 0.01 eV (0.8%), a wider cell (where the site was the same) by 0.009 eV (0.7%), and more held layers by 0.03 eV (2.3%), where the percentages are of those energies' mean size.", "method": "Plane-wave PAW DFT in our DFT code. rev-vdW-DF2 made the structures and vibrations, from starts that learned potentials proposed, and r²SCAN+rVV10, optB88-vdW and RPBE are single points on those structures. optB88-vdW is close kin to rev-vdW-DF2, so their agreement shows little. RPBE has no dispersion, so it binds large fragments too weakly, to the slab and to each other. A star marks what is adsorbed. Energies are electronic, with no zero-point energy unless they say so. PET-MAD ran with D3 dispersion. The slab is Ni42Si48, with its lowest 51 atoms held, in a cell of 1.16 nm² by 27.5 Å, with a dipole correction. Its k-mesh is 2×2 shifted for structures and 3×3 shifted for energies, which are extrapolated from a Gaussian smearing of 0.2 eV. Each energy had a search for lower electronic states. rev-vdW-DF2's also tested for a magnet, and the other methods have spin only where it found one. In a bond or a structure the slab's atoms are marked (s) and the layer's (l), and z is from the slab's highest atom under the layer alone. Atoms count as bonded within 1.22 times the sum of their covalent radii plus 0.1 Å, and hollows of different stacking aren't told apart. Wavenumbers are with the slab held still, so by the reduced mass the stretch of a bond to one of its atoms is too low, by up to about half where that atom is much the lighter. The layer is held still too, so the stretch of a heavy atom's bond to one of its light atoms can be several times too low. The layer's copies are spectators, and whatever the equation names is added to them. Every structure has that same count, which stay whole on the slab but are arranged anew, and its energy is taken against the layer alone, as its own search arranged it, which needn't be the lowest way. What is added can squeeze the spectators into the rest of a small cell, which can cost more than on a wide face at this coverage. Only a metal atom that is added, bare or in a complex, may bond to spectators, and not if one of its ligands is their like. Any other bond to one counts as another species, and so as another step. Whether such a layer would form, or last at a process's temperature, isn't tested here. Each reactant and product is at its lowest found, in a cell of its own with the whole layer. But SiH2I2* was sought by landing the free molecule, so a lower form may lie behind a barrier. A path may pass through such a form, and the values still count from the given one.", "the_layer_alone_in_rev-vdW-DF2": {"copies_by_their_bonds": {"C to 1 Si (×3)": 2}}, "search": "The learned potential PET-MAD began 18 scans and 40 guesses with the bonds half made, tried tops in 32 further arrangements of the spectators, and refined the lowest. DFT tried 3 of its lowest paths, and a lower one may exist. Moves between sites, of the spectators too, are taken to be faster than the step.", "known_errors": ["Against 15 barriers of small molecules on Ru, Rh, Ir and NiAl, derived from measurements (three are those of functionals that match molecular beams, one of them RPBE), the mean absolute error was 0.41 eV (46% of the mean size) in rev-vdW-DF2, 0.50 (55%) in r²SCAN+rVV10, 0.35 (39%) in optB88-vdW and 0.16 (18%) in RPBE. On average rev-vdW-DF2 put the 7 from the gas 0.56 eV (77%) too low, the 5 splittings on the surface 0.29 eV (31%) too low and the 3 recombinations 0.28 eV (22%) too high. In rev-vdW-DF2, 29 differences between them of over 0.2 eV (0.87 on average) were 58% off, and 86% had the right sign. So rev-vdW-DF2 missed our pass mark (0.2 eV and 25%, with differences under 50% off and 85% right in sign). RPBE met it. Trends between faces are barely tested. No measured case had a halogen, a precursor or a large ligand, or was on Mo or a silicide.", "That check is of clean faces. Among spectators only two values were checked, water's binding among O on Ru and CO's barrier to burning among O on Rh (with 0.44 of a layer, against the measured 0.5), and the mean absolute error was 0.18 eV (20% of the mean size) in rev-vdW-DF2, 0.33 (37%) in r²SCAN+rVV10, 0.18 (21%) in optB88-vdW and 0.27 (30%) in RPBE. These are too few for a pass.", "A lower arrangement may exist. A fragment that is no step's reactant has seldom had such a start.", "Of 161 random states and tops on covered faces, a search twice as long from another seed found one lower by over 0.1 eV for 29 (18%), by 1.12 eV at most, and only a higher one for 25. It found one for 1 of the 2 that had none.", "In 14 random cases with no spin in the narrower cells, VASP's r²SCAN+rVV10 gave the saddles' heights over their two ends within 0.008 eV of this program's on average (1.0% of their mean size), and 0.04 eV at worst."], "outcome": "On the lowest proposed path DFT couldn't converge this step's saddle, so the barrier is only an estimate, which may be too high or too low. The top is no stationary point: DFT relaxed it with its reacting coordinates held where PET-MAD's path was highest, and with springs on any other bond within the adsorbate that was about to part. ", "reaction_energy_eV": {"covered": {"rev-vdW-DF2": -1.61, "r²SCAN+rVV10": -1.78, "optB88-vdW": -1.6, "RPBE": -1.55, "range": "0.23 eV, 14% of their mean size (0.18 eV without RPBE)", "signs": "agree"}, "clean": {"rev-vdW-DF2": -1.49, "r²SCAN+rVV10": -1.64, "optB88-vdW": -1.49, "RPBE": -1.46}}, "entrance": "PET-MAD pressed the molecule through the layer onto the slab and lifted it off in several ways, and DFT relaxed only the highest point of the lowest one or two, with the height of its centre held and springs that keep its bonds from stretching far, which can raise it. A point whose layer then moved by over 0.8 Å is passed over, so the easiest way in may be lower. It lay 3.5 Å from the slab, and at -0.42 eV against the free molecule in rev-vdW-DF2. So no clear barrier over the gas was seen, but the potential may hide one further in.", "in_rev-vdW-DF2": {"apart": {"SiH2I2*": "no bond to the slab", "I*": "I to 1 Si", "SiH2I*": "Si to 1 Si"}, "at_the_top": {"bonds_to_the_slab_Å": {"Si2–Si(s)": [2.35], "Si2–Ni(s)": [2.44], "H3–Ni(s)": [1.57], "I5–Si(s)": [3.12]}, "own_bonds_Å": {"I1–Si2": 2.49, "Si2–H3": 1.73, "Si2–H4": 1.52, "Si2–I5": 2.75}, "bader_charge_e": -0.25, "bader_charges_e": {"I1": -0.48, "Si2": 1.62, "H3": -0.39, "H4": -0.59, "I5": -0.41}, "work_function_eV": {"the_layer_alone": 4.2, "with_it": 4.78}, "wavenumbers_cm-1": "9i 15 35 42 64 86 176 245 331 496 544 728 949 1593 1884", "to_the_nearest_spectators_Å": ["H3–H(l) 2.29", "I5–H(l) 2.67"], "structure_Å": "I1 0.00 0.00 3.75; Si2 -1.33 -0.91 1.85; H3 -0.10 -2.04 1.40; H4 -2.76 -0.39 1.85; I5 -2.52 -3.14 2.93; Ni(s) -0.40 -1.97 -0.14; Si(s) -0.81 0.38 -0.05; Si(s) -2.53 -2.87 -0.18; H(l) 1.30 -3.63 2.26; H(l) -3.62 -5.40 2.02"}}, "notes": ["On the clean face's lowest proposed path DFT found no saddle, as it only falls towards the products, so there is no top to compare.", "SiH2I2* is bound differently on the clean face (I to 1 Si), so the two faces' values are of unlike states.", "Where a top lies below the reactants or the products, the barrier is only the rise to the higher of those.", "In RPBE the reactant lies above the free molecule at this structure, so barriers and rates from that state mean little there."], "doubts": ["Some of these results are doubtful; see the notes after them."], "notes_on_the_results": {"doubts": ["In rev-vdW-DF2 2 of 7 starts of SiH2I2* didn't stay as they were. The lowest of those became SiHI2* + H*, 0.41 eV below the given state, which may be short-lived.", "On PET-MAD 16 of 56 starts of SiH2I2* broke up, so it may split where it reaches the slab, as most of those starts put it in a ready hole in the layer. Its state is only the lowest that stayed whole.", "In rev-vdW-DF2 1 of 3 starts of SiH2I2* on the clean face didn't stay as they were. The lowest of those became SiH2I* + I*, 1.44 eV below the given state, which may be short-lived."]}, "run_times": ["a search for a fragment's layers with the learned potential PET-MAD (154 atoms): 4,420 s on 16 vCPUs (AMD EPYC).", "anneals by molecular dynamics, and relaxations with a learned potential, and not DFT (106 atoms): 54 s on one shared H100.", "relaxations with a learned potential, and not DFT (106 atoms): 1 s on one shared H100.", "rev-vdW-DF2 relaxation of a slab in our DFT code, 3 runs (106 atoms): 61 to 127 s each on 16 vCPUs (AMD EPYC).", "rev-vdW-DF2 single point on a slab in our DFT code, with a search for lower electronic states, 3 runs (106 to 111 atoms): 76 to 599 s each on 16 vCPUs (AMD EPYC, Intel Xeon).", "a search for a fragment's poses with the learned potential PET-MAD (95 atoms): 556 s on 16 vCPUs (AMD EPYC).", "a search for a step's saddles with the learned potential PET-MAD, 2 runs (95 to 111 atoms): 1,350 to 1,711 s each on 16 vCPUs (AMD EPYC).", "a search for a fragment's poses among spectators with the learned potential PET-MAD (111 atoms): 620 s on 16 vCPUs (AMD EPYC).", "rev-vdW-DF2 search for a saddle and its ends in our DFT code, with the learned potential PET-MAD choosing the steps (111 atoms): 1,632 s on 16 vCPUs (AMD EPYC).", "r²SCAN+rVV10 single point on a slab in our DFT code, with a search for lower electronic states, 2 runs (106 to 111 atoms): 184 to 193 s each on 16 vCPUs (AMD EPYC).", "optB88-vdW single point on a slab in our DFT code, with a search for lower electronic states, 2 runs (106 to 111 atoms): 52 to 57 s each on 16 vCPUs (AMD EPYC).", "RPBE single point on a slab in our DFT code, with a search for lower electronic states, 2 runs (106 to 111 atoms): 72 to 137 s each on 16 vCPUs (AMD EPYC, Intel Xeon).", "rev-vdW-DF2 force constants of an adsorbate by finite differences in our DFT code (111 atoms): 538 s on 16 vCPUs (Intel Xeon)."]}